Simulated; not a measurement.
{"formula": "Cu5O4(AsO4)2", "space_group": "P-1", "property": "refractive index and optical absorption", "method": {"name": "r²SCAN by independent particles, moved to HSE06's gap, without excitons, local fields, phonons or spin–orbit coupling", "program": "dft", "known_error": "We have no test on magnets, and in our tests on 54 other crystals with direct gaps over 1.2 eV, it missed the refractive index measured below the gap by 3% on average."}, "notes": ["HSE06 can hold up moments and open a false gap in a compound of more than divalent copper that is really a metal.", "The onsets share the error of HSE06's gap. In our tests on nine magnetic oxides of copper, HSE06's gap was always wider than the measured one, by 1.4 eV on average.", "The remaining notes are on the crystal's structure and ground state.", "r²SCAN can choose the wrong magnetic order, or give one to a crystal that really has none."], "caution": "Some of these results are doubtful; see the notes after them.", "structure": {"cell": {"a": 5.965, "b": 6.039, "c": 7.059, "alpha": 110.98, "beta": 97.99, "gamma": 106.15}, "sites": [["Cu", "1a", 0, 0, 0], ["Cu", "2i", 0.3251, -0.0029, 0.3428], ["Cu", "2i", 0.3323, 0.4985, 0.3182], ["As", "2i", 0.183, 0.4642, 0.8119], ["O", "2i", 0.0036, 0.6178, 0.7468], ["O", "2i", 0.0103, 0.1645, 0.783], ["O", "2i", 0.3119, 0.1708, 0.1771], ["O", "2i", 0.3332, 0.3959, 0.6197], ["O", "2i", 0.347, 0.64, 0.0573], ["O", "2i", 0.3551, 0.8187, 0.5007]], "relaxed_in": "r²SCAN", "starting_structure": "a calculated one from the Alexandria database"}, "values": {"refractive_index_at_long_wavelengths": 2.67, "electronic_permittivity": 7.11, "refractive_index_at_589_nm": 3.62, "refractive_index_at_589_nm_by_polarisation": {"at 36° from a": 3.0, "at 63° from b": 3.51, "at 27° from b": 4.25}, "birefringence_at_long_wavelengths": 0.532, "birefringence_at_589_nm": 1.251, "abbe_number": null, "onset_of_direct_absorption_at_1_per_μm_eV": 1.91, "onset_above_band_gap_eV": 0.16, "onset_of_direct_absorption_at_10_per_μm_eV": 2.11, "direct_absorption_at_589_nm_per_μm": 9.5, "efficiency_of_an_ideal_solar_cell_0.5_μm_thick_by_direct_absorption_percent": 23.1}, "ground_state": {"method": "r²SCAN", "program": "dft", "energy_above_hull_meV_per_atom": 68, "magnetic_order": "antiferromagnetic"}, "notes_on_the_results": {"notes": ["Every transition is moved up by 1.42 eV, which makes the least direct gap 1.80 eV, as in HSE06. The band gap in HSE06 is 1.75 eV, and without phonons nothing is absorbed between the two.", "The transition across r²SCAN's least direct gap is forbidden or nearly so: its Kane energy 2|p|²/m is under 0.01 eV. No transition at that point up to 3.0 eV higher has a mean Kane energy of 1 eV.", "Some polarisation reaches 1 per μm at 1.86 eV, and at 1.95 eV all of them do, a spread of 0.09 eV. The first polarisation lies at 23° from c and the last at 48° from a, 62° apart.", "Up to 9 eV, the mean ε₂, smoothed by 0.1 eV, has peaks of 10 at 2.7 eV and 2.6 at 7.1 eV.", "Light of 589 nm lies above the direct gap, so the index there is the real part of a complex one, which we haven't tested and which can change fast with the wavelength. The mean index rises by 0.0520 from 656 to 486 nm, for an Abbe number of 50.5, which doesn't count, since the crystal absorbs at or near those wavelengths.", "Sunlight (AM1.5G) offers 21.1 mA/cm² above the band gap of 1.75 eV, of which a film 500 nm thick on a mirror, with no reflection at its front, absorbs 17.4 by direct transitions. With only the radiative loss of a perfect absorber with that gap, a film's efficiency would be 23.1%. That is as uncertain as the absorption near the edge.", "The shift exceeds the gap that it corrects, so the strength of the absorption near the edge is uncertain. Where that absorption is strong, the index is uncertain too, even at long wavelengths. In a magnet one shift for all transitions is crude, and those within an ion's own shell, which colour many such crystals, are missing. Local fields, which are strong in a molecule or a molecular ion, would lower the index most along its bonds, and can halve the birefringence.", "The remaining notes are on the crystal's structure and ground state.", "Without a U, the gap in r²SCAN of a compound with moments on an open d shell can be several times too narrow."]}, "run_times": {"this_property": ["HSE06 single point with band energies (38 atoms, 18 k-points, bands at 9 k-points, spin-polarised): 99 s on 32 vCPUs (AMD EPYC).", "r²SCAN single point with independent-particle optics (38 atoms, 100 k-points, 298 bands, k·p interpolation between the k-points, spin-polarised): 3.2 min on 16 vCPUs (AMD EPYC).", "r²SCAN single point with independent-particle optics (38 atoms, 100 k-points, 1 k-point for the optics, 43 empty bands, spin-polarised): 1.7 min on 16 vCPUs (AMD EPYC).", "Together these used 2.2 vCPU-hours."]}}